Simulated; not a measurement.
{"step": "SiH4* + Cl* → SiH3* + HCl*", "face": "W(110)", "about": "Part of a network of reactions for the thermal atomic layer deposition of W on itself. The slab was cut from the crystal at rev-vdW-DF2's lattice (a = 3.172 Å), and is 6.7 Å thick, with its lowest 50% of atoms held. In rev-vdW-DF2's tests of this slab with Cl, CO and an adatom, a finer k-mesh than the energies' moved an energy of adsorption by up to 0.04 eV (2.1%), a wider cell (where the site was the same) by 0.010 eV (0.5%), and more held layers by 0.02 eV (0.8%), where the percentages are of those energies' mean size.", "method": "Plane-wave PAW DFT in our DFT code. rev-vdW-DF2 made the structures and vibrations, from starts that learned potentials proposed, and r²SCAN+rVV10, optB88-vdW and RPBE are single points on those structures. optB88-vdW is close kin to rev-vdW-DF2, so their agreement shows little, and RPBE has no dispersion, so it binds large fragments too weakly. A star marks what is adsorbed. Each fragment is alone in its cell on a clean face, where a film that grows is crowded and rough. Energies are electronic, with no zero-point energy unless they say so. The slab is W64, with its lowest 32 atoms held, in a cell of 1.14 nm² by 22.5 Å, with a dipole correction. Its k-mesh is 3×3 for structures and 3×3 for energies, which are extrapolated from a Gaussian smearing of 0.2 eV. Each energy had a search for lower electronic states. rev-vdW-DF2's also tested for a magnet, and the other methods have spin only where it found one. Wavenumbers are with the slab held still, so by the reduced mass the stretch of a bond to one of its atoms is too low, by up to about half where that atom is much the lighter. Reactants and products are each at their lowest found, and apart, from runs that aren't among those timed here. For a metal complex that any cycle doses, a whole silane, H2, O2, O3 and N2O, that is only among the forms in which it lands from the gas. Atoms count as bonded within 1.22 times the sum of their covalent radii plus 0.1 Å, and hollows of different stacking aren't told apart.", "search": "The learned potential PET-MAD began 36 scans and 80 guesses with the bonds half made, and refined the lowest, which it also tried at 24 other places. Another learned potential climbed from 32 copies of the lowest tops. DFT tried 1 of the lowest paths, and a lower one may exist. Moves between sites and conformers are taken to be faster than the step. One calculator jumped between all these structures, which is the likely cause of any warning on its trajectory's energy.", "known_errors": ["Against 15 barriers of small molecules on Ru, Rh, Ir and NiAl, derived from measurements (three are those of functionals that match molecular beams, one of them RPBE), the mean absolute error was 0.41 eV (46% of the mean size) in rev-vdW-DF2, 0.50 (55%) in r²SCAN+rVV10, 0.35 (39%) in optB88-vdW and 0.16 (18%) in RPBE. On average rev-vdW-DF2 put the 7 from the gas 0.56 eV (77%) too low, the 5 splittings on the surface 0.29 eV (31%) too low and the 3 recombinations 0.28 eV (22%) too high. In rev-vdW-DF2, 29 differences between them of over 0.2 eV (0.87 on average) were 58% off, and 86% had the right sign. So rev-vdW-DF2 missed our pass mark (0.2 eV and 25%, with differences under 50% off and 85% right in sign). RPBE met it. Trends between faces are barely tested. No measured case had a halogen, a precursor or a large ligand, or was on Mo or a silicide.", "A random 162 steps were searched again on PET-MAD alone, about three times as hard and from another seed. In rev-vdW-DF2 its top was over 0.1 eV lower (about 14% of a typical barrier) in 24, and that much higher in 11. Only 10 of the lower ones were converged saddles that lead to the products, and those were at most 0.5 eV lower.", "As a test of the program alone, VASP made r²SCAN+rVV10 single points on the same structures for 1099 steps of smaller fragments without spin. Its barriers differed from our DFT code's by a mean 0.004 eV (0.6% of their mean size), and by at most 0.03."], "outcome": "On the lowest proposed path DFT couldn't converge this step's saddle, so the barrier is only an estimate, which may be too high or too low. The top is no stationary point: DFT relaxed it with its reacting coordinates held where PET-MAD's path was highest, and with springs on any other bond within the adsorbate that was about to part. ", "reaction_energy_eV": {"rev-vdW-DF2": 2.01, "r²SCAN+rVV10": 2.23, "optB88-vdW": 1.97, "RPBE": 1.82, "range": "0.41 eV, 20% of their mean size (0.26 eV without RPBE)", "signs": "agree"}, "in_rev-vdW-DF2": {"apart": {"SiH4*": "Si to 3 W; H to 1 W (×3)", "Cl*": "Cl to 3 W", "HCl*": "Cl to 1 W", "SiH3*": "Si to 3 W; H to 1 W (×2)"}, "at_the_top": {"bonds_to_the_slab_Å": {"Si1–W(s)": [2.51, 2.55, 2.56], "H2–W(s)": [1.84], "H5–W(s)": [1.85], "Cl6–W(s)": [2.75]}, "own_bonds_Å": {"Si1–H2": 1.76, "Si1–H4": 1.5, "Si1–H5": 1.72, "H3–Cl6": 1.31}, "bader_charge_e": -0.56, "bader_charges_e": {"Si1": 1.12, "H2": -0.5, "H3": 0.28, "H4": -0.62, "H5": -0.54, "Cl6": -0.3}, "work_function_eV": {"clean": 5.02, "with_it": 4.49}, "d_band_centre_of_the_bonded_atoms_when_clean_eV": 0.0, "largest_move_of_a_slab_atom_Å": 0.12, "wavenumbers_cm-1": "176i 34i 70 94 188 216 344 348 395 523 538 596 898 1071 1527 1538 2118 2609", "structure_Å": "Si1 0.00 0.00 1.89; H2 1.53 -0.88 1.93; H3 -3.85 0.34 2.91; H4 -0.16 0.00 3.38; H5 0.63 1.60 1.88; Cl6 -3.96 1.61 2.62; W(s) 1.52 -1.01 0.09; W(s) 0.57 1.66 0.04; W(s) -1.32 -1.01 0.01; W(s) -4.93 1.63 0.05"}}, "run_times": ["a search for a fragment's poses with the learned potential PET-MAD (69 atoms): 227 s on 16 vCPUs (AMD EPYC).", "a search for a step's saddles with the learned potential PET-MAD (70 atoms): 1,134 s on 16 vCPUs (AMD EPYC).", "rev-vdW-DF2 search for a saddle and its ends in our DFT code, with the learned potential PET-MAD choosing the steps (70 atoms): 5,006 s on 16 vCPUs (AMD EPYC).", "rev-vdW-DF2 relaxation of a slab in our DFT code (64 atoms): 78 s on 16 vCPUs (Intel Xeon).", "rev-vdW-DF2 single point on a slab in our DFT code, with a search for lower electronic states, 3 runs (64 to 70 atoms): 35 to 337 s each on 16 vCPUs (AMD EPYC).", "r²SCAN+rVV10 single point on a slab in our DFT code, with a search for lower electronic states, 2 runs (64 to 70 atoms): 186 to 196 s each on 16 vCPUs (Intel Xeon).", "optB88-vdW single point on a slab in our DFT code, with a search for lower electronic states, 2 runs (64 to 70 atoms): 44 to 75 s each on 16 vCPUs (AMD EPYC).", "RPBE single point on a slab in our DFT code, with a search for lower electronic states, 2 runs (64 to 70 atoms): 36 to 66 s each on 16 vCPUs (AMD EPYC, Intel Xeon).", "searches for saddles and their ends with a learned potential, and not DFT (70 atoms): 7 s on one shared H100.", "rev-vdW-DF2 force constants of an adsorbate by finite differences in our DFT code (70 atoms): 655 s on 16 vCPUs (AMD EPYC)."]}